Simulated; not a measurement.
{"formula": "BaCuScS3", "space_group": "Cmcm", "property": "Seebeck coefficient against doping and temperature", "of": {"carriers": "holes"}, "method": {"name": "Boltzmann equation at a constant relaxation time, on HSE06's bands with spin–orbit coupling, as our own script fitted them to its levels and r²SCAN's", "program": "The DFT code and BoltzTraP2 26.3.1", "known_error": "In our only tests with gaps over 1 eV in r²SCAN, on three oxides and TiCoSb, whose gaps reach 2.2 eV, it fell short of all 14 measured coefficients, typically by a third. Our checks add no k-points between the lines that a note describes, so a value can occasionally be off by several times what they show, above all where many bands cross near an edge, as in a supercell."}, "notes": ["Each mass is that of one parabolic band with as many holes and the same conductivity or Seebeck coefficient.", "The values without an axis are for grains of all orientations side by side.", "While one sign of carrier conducts, the coefficient depends on how the relaxation time changes with energy, and not on its length. The second set of values has scattering in proportion to the density of states, which in doped crystals missed measurements by more, nearly always falling short, and sometimes had the wrong sign.", "Doping only moves the Fermi level in the static crystal's bands, which is crude at 10²¹ per cm³. Phonon drag and polarons are left out, and whether the crystal can be so doped or so heated isn't calculated.", "The remaining notes are on the crystal's structure and ground state.", "r²SCAN puts Cu's and Ag's filled d levels too high, so such a compound's gap is typically 0.6 to 1.1 eV too narrow, and can close."], "values": {"net_doping_per_cm3": [1e+18, 1e+19, 1e+20, 1e+21], "seebeck_coefficient_microvolt_per_K": {"300 K": [467, 274, 125, 52], "600 K": [599, 403, 224, 94], "900 K": [675, 478, 288, 127]}, "seebeck_coefficient_with_scattering_by_density_of_states_microvolt_per_K": {"300 K": [398, 206, 55, 16], "600 K": [502, 306, 128, 34], "900 K": [572, 375, 188, 55]}, "seebeck_coefficient_by_axis_microvolt_per_K": {"a": {"300 K": [457, 265, 110, 48], "600 K": [579, 383, 206, 91], "900 K": [660, 463, 275, 128]}, "b": {"300 K": [469, 276, 121, 59], "600 K": [594, 398, 218, 104], "900 K": [675, 478, 289, 137]}, "c": {"300 K": [490, 299, 157, 53], "600 K": [635, 438, 254, 94], "900 K": [696, 498, 304, 123]}}, "conductivity_over_relaxation_time_1e18_per_ohm_m_s": {"300 K": [0.039, 0.38, 3.3, 25], "600 K": [0.032, 0.31, 3.0, 24], "900 K": [0.027, 0.27, 2.6, 22]}, "conductivity_over_relaxation_time_by_axis_1e18_per_ohm_m_s": {"a": {"300 K": [0.072, 0.7, 5.6, 34], "600 K": [0.052, 0.52, 4.6, 32], "900 K": [0.041, 0.41, 3.9, 30]}, "b": {"300 K": [0.016, 0.16, 1.4, 9.2], "600 K": [0.013, 0.13, 1.2, 9.3], "900 K": [0.011, 0.11, 1.1, 8.8]}, "c": {"300 K": [0.028, 0.28, 2.8, 33], "600 K": [0.03, 0.3, 3.1, 31], "900 K": [0.029, 0.29, 2.9, 27]}}, "undoped_seebeck_coefficient_microvolt_per_K": {"900 K": -229}, "undoped_seebeck_coefficient_with_scattering_by_density_of_states_microvolt_per_K": {"900 K": -604}, "undoped_seebeck_coefficient_by_axis_microvolt_per_K": {"a": {"900 K": -324}, "b": {"900 K": -491}, "c": {"900 K": 174}}, "undoped_conductivity_over_relaxation_time_1e18_per_ohm_m_s": {"900 K": 9.1e-05}, "undoped_conductivity_over_relaxation_time_by_axis_1e18_per_ohm_m_s": {"a": {"900 K": 0.00015}, "b": {"900 K": 5.1e-05}, "c": {"900 K": 6.9e-05}}, "undoped_carriers_of_each_sign_per_cm3": {"900 K": 1300000000000000.0}, "fermi_level_below_the_valence_band_top_eV": {"300 K": [-0.07, -0.01, 0.08, 0.26], "600 K": [-0.22, -0.1, 0.04, 0.25], "900 K": [-0.39, -0.21, -0.03, 0.22]}, "conductivity_mass_in_electron_masses": {"300 K": [0.73, 0.75, 0.86, 1.1], "600 K": [0.89, 0.89, 0.95, 1.2], "900 K": [1.0, 1.0, 1.1, 1.3]}, "seebeck_mass_in_electron_masses": {"300 K": [0.81, 0.83, 1.0, 1.7], "600 K": [1.1, 1.1, 1.3, 1.7], "900 K": [1.4, 1.4, 1.4, 1.6]}, "highest_power_factor_over_relaxation_time_1e10_W_per_m_K2_s": {"300 K": 7.2, "600 K": 22, "900 K": 36}, "doping_at_that_power_factor_per_cm3": {"300 K": 5e+20, "600 K": 6e+20, "900 K": 7e+20}, "seebeck_coefficient_at_that_power_factor_microvolt_per_K": {"300 K": 72, "600 K": 117, "900 K": 146}, "with_a_coefficient_of_at_least_100_microvolt_per_K": {"highest_power_factor_over_relaxation_time_1e10_W_per_m_K2_s": {"300 K": 6.2}, "doping_at_that_power_factor_per_cm3": {"300 K": 2e+20}, "seebeck_coefficient_at_that_power_factor_microvolt_per_K": {"300 K": 101}}, "gap_of_these_bands_eV": 1.76}, "structure": {"cell": {"a": 3.894, "b": 13.446, "c": 9.804}, "sites": [["Ba", "4c", 0, 0.256, 0.25], ["Cu", "4c", 0, 0.5329, 0.25], ["Sc", "4a", 0, 0, 0], ["S", "4c", 0, 0.9375, 0.25], ["S", "8f", 0, 0.3732, 0.5544]], "relaxed_in": "r²SCAN", "starting_structure": "a calculated one from the Materials Project"}, "ground_state": {"method": "r²SCAN", "program": "dft", "energy_above_hull_meV_per_atom": 0, "magnetic_order": "none"}, "notes_on_the_results": {"notes": ["The bands are r²SCAN's, corrected by a fit to HSE06's own levels at 39 k-points. Near the edges the fit misses a point that is left out of it by about 3 meV, on average.", "The bands have a gap of 1.76 eV, against a gap of 1.06 eV in r²SCAN with spin–orbit coupling.", "Within 0.3 eV of their top, the valence bands have maxima at Γ (one valley), at Γ (one valley, 0.12 eV lower) and at Γ (one valley, 0.26 eV lower).", "The sums count the calculated bands' states within 1.2 eV of the band edges, with BoltzTraP2's limit on the Fermi function's argument (fd._FD_XMAX) set to 60. For the second set, our script finds the mean squared velocity at each energy in bins of 0.005 meV, on up to eight randomly shifted k-meshes.", "BoltzTraP2 interpolated the bands from 730 k-points that symmetry leaves distinct, and misses further points near the edges by about 1 meV. The crystal's lattice planes lie up to 9.8 Å apart, so each k-point near a band edge was put on a line of 16 across the zone, at right angles to those planes. As a check, the sums were repeated with lines of half as many, and with a Fourier series that is smoother from one line to the next, each time with other random shifts. That changes the given tables of Seebeck coefficients and conductivities by 3% or less, with a coefficient's size taken as at least 86 μV/K and at most 500.", "The undoped values hang on the gap, and the coefficient above all on the assumption that electrons and holes have the same relaxation time. At 900 K they hold only for a perfect crystal, since a real one's defects can outnumber so few carriers. At 300 and 600 K so few carriers cross the gap that they aren't given.", "The highest power factor is sought among the dopings of 10¹⁷ to 10²¹ per cm³ that give the coefficient the carriers' own sign, and leave the Fermi level within 0.5 eV of the gap. At 300 K its coefficient is under 100 μV/K in size, so the carriers' own conduction of heat would leave a poor thermoelectric."]}, "run_times": {"this_property": ["r²SCAN+SOC single point with band energies, 10 runs (12 atoms, 48 k-points): from 13 s (bands at 7 k-points) to 64 s (bands at 114 k-points) on 16 vCPUs, summing to 5.4 min.", "Gaussian-process model of a hybrid's correction to the bands, 3 runs: 1 s each on 4 vCPUs (Intel Xeon), summing to 3 s.", "HSE06+SOC single point with band energies, 2 runs (12 atoms, 20 k-points, light settings): 2.5 min (bands at 12 k-points) and 3.4 min (bands at 18 k-points) on 16 vCPUs (AMD EPYC).", "BoltzTraP2, band interpolation and Boltzmann transport, 3 runs (12 atoms, 8 bands): from 8 s (387 irreducible k-points) to 13 s (730 irreducible k-points) on 4 vCPUs (AMD EPYC), summing to 33 s.", "BoltzTraP2, band interpolation and search for valleys (12 atoms, 8 bands, 162 irreducible k-points): 3 s on 4 vCPUs (AMD EPYC).", "Together these used 3.1 vCPU-hours."]}}